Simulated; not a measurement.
{"formula": "ZnAl3", "space_group": "Pm-3m", "property": "Bader charges", "method": {"name": "r²SCAN, with Bader's analysis of the density", "program": "our DFT code", "known_error": "In our tests on over 100 crystals, our DFT code's and VASP's mean charges of an element differed by 0.01 e in the median, and by about 0.3 e at most, in perchlorates, where our DFT code's match a calculation with all the electrons."}, "notes": ["A Bader charge is not an oxidation state: in a salt it's usually smaller, and in an alloy it also counts how the atoms share the space.", "Our own script averages the atoms' charges, and gives any maximum of the density on a bond between two like atoms of a non-metal or metalloid to those atoms.", "Electrons between the atoms, as in an electride, count as an atom's unless the density has a maximum there."], "caution": "The crystal's structure or ground state is in some doubt; see the notes after the results.", "structure": {"cell": {"a": 3.973}, "sites": [["Zn", "1a", 0, 0, 0], ["Al", "3c", 0, 0.5, 0.5]], "relaxed_in": "r²SCAN", "starting_structure": "a calculated one from the Materials Project"}, "values": {"mean_charges_e": {"Zn": -0.62, "Al": 0.21}, "mean_basin_volumes_Å3": {"Zn": 17.3, "Al": 15.1}}, "ground_state": {"method": "r²SCAN", "program": "our DFT code", "energy_above_hull_meV_per_atom": 41, "magnetic_order": "none"}, "notes_on_the_results": {"notes": ["The remaining notes are on the crystal's structure and ground state.", "Another structure of this formula, one from Alexandria in space group R-3m, lies 21 meV per atom below the crystal."]}, "run_times": {"this_property": ["Our DFT code, r²SCAN single point with Bader charges (4 atoms, 3,456 k-points): 10 s on 4 vCPUs (Intel Xeon)."]}}